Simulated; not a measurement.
{"reaction": "Li(tfac) → Li + tfac", "what": "Loss of tfac from (trifluoroacetylacetonato)lithium as a radical, in the gas", "ligands": {"tfac": "trifluoroacetylacetonato"}, "about": "Each species is calculated as one uncharged molecule in vacuum, in its lowest form found, whatever its form in a real solid, liquid or vapour. Molecules are chosen to fill series, and some have never been made.", "series": ["Loss of tfac from M(tfac) as a radical, in the gas", "Loss of X from LiX as a radical, in the gas"], "method": {"program": "The DFT code, in Gaussian basis sets, with all electrons and scalar relativity (X2C).", "structures": "Shapes, conformers and spins were searched with the learned potential OrbMol-v2. The lowest few of each spin were then relaxed in PBE0-D3(BJ), which also gave the harmonic vibrations. That used x2c-TZVPPall on C and H, and the energies' basis on other atoms.", "energies": "Single points on those structures, each with a search for lower electronic states, in x2c-TZVPPall (quadruple zeta from K on) with added diffuse functions, and with no counterpoise correction. Open shells are unrestricted, and so is a singlet where that lowers it. Each species has the spin that is lowest in ωB97M-V, which is the main method. ωB97M(2) is a double hybrid.", "CCSD(T)": "On restricted Hartree–Fock orbitals, in x2c-TZVPPall, plus MP2's change on going to x2c-QZVPPall with added diffuse functions. Hf to Hg instead have cc-pwCVTZ-PP and cc-pwCVQZ-PP, with core potentials. The valence is correlated, with any shells just under it, and the rest is frozen. It isn't extrapolated to a complete basis.", "thermal_terms": "An ideal gas at 1 bar, of rigid rotors with PBE0-D3(BJ)'s unscaled harmonic vibrations. The entropy of modes under about 100 cm⁻¹ is damped by Grimme's formula. Only one conformer counts, so entropies and free energies of floppy molecules are rough. All the methods share these terms, and the spin–orbit shift.", "charges_and_bond_orders": "Intrinsic charges and spin populations come from the DFT code's own form of intrinsic atomic orbitals, and bond orders are Wiberg–Mayer indices in similar orbitals.", "spin_orbit_coupling": "Only degenerate radicals' first-order lowering is counted, from their PBE0 orbitals, or for a free atom from the DFT code's built-in PBE atom."}, "check_against_measurements": "This reaction counts as unchecked, as the check had too few cases like it. On 36 measured main-group bond enthalpies (nearly all to H, halogens or alkyls, and none of them to Ga or In), ωB97M-V is off by a mean of 10 kJ/mol (3.1%), and passes the marks that were set beforehand.", "check_of_the_search": "Of 139 random reactions that were searched again, with 2.5 times the effort and other random starts, 0 of 263 species and 2 of 32 saddles came out over 4 kJ/mol lower. The largest fall in a barrier was 41 kJ/mol (13%). The reaction enthalpies moved by a mean of 0.1 kJ/mol (0.04%). That leaves out 1 whose repeat hadn't ended.", "products_less_reactants": {"enthalpy_at_298_K_kJ_per_mol": {"ωB97M-V": 505.2, "PBE0-D3(BJ)": 488.0, "r²SCAN-D4": 491.5, "ωB97M(2)": 497.9, "CCSD(T)": 501.4}, "agreement": "The 5 values agree on its sign. They span 17 kJ/mol, or 3% of ωB97M-V's.", "its_parts_kJ_per_mol": {"ωB97M-V electronic energy": 512.9, "spin–orbit shift": 0.0, "PBE0-D3(BJ) zero-point energy": -12.5, "heating to 298 K": 4.8}, "PBE0-D3(BJ)_entropy_at_298_K_J_per_mol_K": 136, "ωB97M-V_Gibbs_energy_at_1_bar_kJ_per_mol": {"298 K": 465, "500 K": 437, "700 K": 409}, "D3(BJ)_dispersion's_part_of_PBE0's_value_kJ_per_mol": 2.9}, "the_broken_bond_in_PBE0-D3(BJ)": {"ligand": "tfac", "binds": "by 2 of its 2 possible donor atoms", "distances_Å": {"Li–O": [1.781, 1.783]}, "sum_of_those_bonds'_orders": 0.25, "ligand's_intrinsic_charge_e": -0.88, "ligand's_Bader_charge_e": -0.92, "electronic_energy_to_part_the_unrelaxed_fragments_kJ_per_mol": 540, "their_relaxation_afterwards_kJ_per_mol": {"the rest": 0, "the ligand": -46}}, "ceilings_on_the_rate": {"method": "A rough ceiling, as no path was searched: the equilibrium constant, times the rate at which the two products would rejoin if every collision of hard spheres 5 Å across did so, and at most kT/h. A barrier to rejoining, a change of spin or the need to line up makes the real rate lower, perhaps by powers of ten. It's the forward rate alone, in the high-pressure limit, so a small molecule at a reactor's pressure can be far slower, and a surface far faster. The rates aren't checked against measurements, and an error of 10 kJ/mol changes one 8-fold at 300 °C. The methods share their entropies, whose error can be tenfold too, and isn't in the spread.", "200 °C": {"log10_of_the_rate_per_s": {"ωB97M-V": -38.5, "PBE0-D3(BJ)": -36.6, "r²SCAN-D4": -37.0, "ωB97M(2)": -37.7, "CCSD(T)": -38.1}, "spread_across_methods_in_powers_of_ten": 1.9, "in_ωB97M-V": {"set_by": "the products' parting", "ΔH_kJ_per_mol": 506, "log10_of_the_prefactor_of_exp(−ΔH/RT)_per_s": 17.4}}, "300 °C": {"log10_of_the_rate_per_s": {"ωB97M-V": -28.8, "PBE0-D3(BJ)": -27.2, "r²SCAN-D4": -27.5, "ωB97M(2)": -28.1, "CCSD(T)": -28.4}, "spread_across_methods_in_powers_of_ten": 1.6, "in_ωB97M-V": {"set_by": "the products' parting", "ΔH_kJ_per_mol": 507, "log10_of_the_prefactor_of_exp(−ΔH/RT)_per_s": 17.4}}, "400 °C": {"log10_of_the_rate_per_s": {"ωB97M-V": -22.0, "PBE0-D3(BJ)": -20.6, "r²SCAN-D4": -20.9, "ωB97M(2)": -21.4, "CCSD(T)": -21.7}, "spread_across_methods_in_powers_of_ten": 1.3, "in_ωB97M-V": {"set_by": "the products' parting", "ΔH_kJ_per_mol": 507, "log10_of_the_prefactor_of_exp(−ΔH/RT)_per_s": 17.3}}}, "species": [{"species": "Li(tfac)", "name": "(trifluoroacetylacetonato)lithium", "formula": "C5H4F3LiO2", "spin": "singlet", "starts_relaxed": {"by the learned potential": 24, "by DFT, until clearly higher": 2}, "in_PBE0-D3(BJ)": {"bonds_to_the_centre": [{"ligand": "tfac", "count": 1, "binds": "by 2 of its 2 possible donor atoms", "distances_Å": {"Li–O": [1.781, 1.783]}, "sum_of_those_bonds'_orders": 0.25, "ligand's_intrinsic_charge_e": -0.88}], "angles_degrees": {"O–Li–O": [105]}, "centre's_charge_e": {"intrinsic": 0.88, "Bader": 0.91}, "dipole_moment_D": 4.06, "highest_filled_level_eV": -6.84, "orbital_gap_eV": 5.35, "zero_point_energy_kJ_per_mol": 239.2, "entropy_at_298_K_J_per_mol_K": 420, "strongest_harmonic_infrared_bands_[cm⁻¹,km/mol]": [[1184, 265], [1329, 400], [1547, 405], [1575, 307], [1688, 443]], "atoms_Å": "Li 0.000 0.000 0.000; F 2.785 2.563 -3.297; C 1.528 2.275 -2.944; F 0.909 3.433 -2.692; F 0.932 1.719 -4.003; C 1.428 1.342 -1.726; O 0.246 1.076 -1.398; C 2.608 0.906 -1.138; C 2.651 0.047 -0.015; C 3.992 -0.351 0.530; O 1.639 -0.413 0.568; H 3.542 1.241 -1.560; H 4.070 -1.440 0.520; H 4.058 -0.037 1.573; H 4.821 0.077 -0.030"}}, {"species": "Li", "name": "lithium atom", "formula": "Li", "spin": "doublet", "⟨S²⟩_in_ωB97M-V": 0.75, "in_PBE0-D3(BJ)": {"centre's_intrinsic_spin_population": 1.0, "dipole_moment_D": 0.0, "highest_filled_level_eV": -3.81, "orbital_gap_eV": 3.04, "zero_point_energy_kJ_per_mol": 0.0, "entropy_at_298_K_J_per_mol_K": 139, "atoms_Å": "Li 0.000 0.000 0.000"}}, {"species": "tfac", "name": "the neutral radical of the trifluoroacetylacetonato ligand", "formula": "C5H4F3O2", "smiles": "CC(=O)C=C([O])C(F)(F)F", "spin": "doublet", "⟨S²⟩_in_ωB97M-V": 0.773}], "run_times": ["search over shapes, conformers and spins, with the learned potential OrbMol-v2, 2 runs (14 to 15 atoms): 50 to 53 s each on 4 vCPUs (AMD EPYC).", "PBE0-D3(BJ) relaxations and vibrations, in the DFT code, 2 runs (14 to 15 atoms): 89 to 207 s each on 8 vCPUs (AMD EPYC).", "single points in four functionals, with PBE0's charges and bond orders, in the DFT code, 2 runs (14 to 15 atoms): 87 to 124 s each on 8 vCPUs (AMD EPYC, Intel Xeon).", "PBE0-D3(BJ) relaxations and vibrations, in the DFT code (1 atoms): 8 s on 4 vCPUs (AMD EPYC).", "single points in four functionals, with PBE0's charges and bond orders, in the DFT code (1 atoms): 13 s on 4 vCPUs (AMD EPYC).", "CCSD(T) in a triple-zeta basis, and MP2 in a quadruple-zeta one, in the DFT code (15 atoms): 343 s on 16 vCPUs (AMD EPYC).", "CCSD(T) in a triple-zeta basis, and MP2 in a quadruple-zeta one, in the DFT code (1 atoms): 5 s on 4 vCPUs (AMD EPYC).", "CCSD(T) in a triple-zeta basis, and MP2 in a quadruple-zeta one, in the DFT code, in which at least one calculation stopped for want of memory (14 atoms): 217 s on 16 vCPUs (AMD EPYC).", "CCSD(T) in a triple-zeta basis, and MP2 in a quadruple-zeta one, in the DFT code (14 atoms): 1,114 s on 32 vCPUs (AMD EPYC).", "PBE0-D3(BJ) single points of the two unrelaxed fragments, in the DFT code (14 atoms): 24 s on 4 vCPUs (AMD EPYC)."]}